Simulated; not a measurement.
{"formula": "NbPtGa", "space_group": "F-43m", "property": "phonon spectrum", "method": {"name": "harmonic phonons by finite displacements in r²SCAN", "program": "The DFT code for the forces and phonopy 4.13 for the interpolation, with our own scripts for the force constants and sums", "known_error": "In our tests of r²SCAN on insulators without moments, the highest optical frequency at Γ, without any longitudinal shift, was typically 1.3% from the measured one (91 crystals) and the entropy at 298 K 1.2% (62), with nine in ten within about 6 and 4%, but one soft polar mode was 30% too low."}, "notes": ["The force constants are from frozen waves at 8 distinct wavevectors, on a superlattice that is at least 17 Å across.", "The LO–TO splitting is from Born charges and ε∞ found by perturbation theory with r²SCAN.", "The optical frequencies at Γ are without the shift of the longitudinal modes.", "The sums over the modes are given whether or not the crystal survives to each temperature, and leave out anharmonicity and thermal expansion.", "An instability between the calculated wavevectors could be missed, as could a weak one to a uniform strain.", "The Debye temperature is that of a Debye spectrum with the same mean frequency, and can lie far from the usual one, which rests on the sound waves.", "The dispersion's lines are in the reciprocal axes of the conventional cell, and run from Γ up to the wave that doubles the primitive cell. A point with * is interpolated, which is least sure for the lowest branches, and can make a real mode imaginary. At ζ = 0 the longitudinal modes have their shift for that direction.", "The values leave out spin–orbit coupling.", "The remaining notes are on the crystal's structure and ground state.", "In an intermetallic compound, boride, carbide or silicide of a transition metal, the gap in r²SCAN can be too wide as well as too narrow.", "With spin–orbit coupling a gap in r²SCAN is usually too narrow, so it needn't be nearer the real one than the gap without."], "structure": {"cell": {"a": 6.027}, "sites": [["Nb", "4a", 0, 0, 0], ["Pt", "4c", 0.25, 0.25, 0.25], ["Ga", "4b", 0.5, 0.5, 0.5]], "relaxed_in": "r²SCAN", "starting_structure": "a calculated one from the Alexandria database"}, "values": {"has_imaginary_modes": false, "highest_frequency_cm-1": 254, "optical_frequencies_at_gamma_cm-1": [189, 189, 189, 213, 213, 213], "highest_longitudinal_frequency_at_gamma_cm-1": 240, "frequencies_at_zone_boundary_cm-1": {"L": [90, 90, 155, 183, 183, 189, 220, 220, 243], "X": [113, 113, 145, 162, 162, 166, 240, 240, 250]}, "dispersion_cm-1": {"(ζ, 0, 0)": {"ζ = 0": [0, 0, 0, 189, 189, 189, 213, 213, 240], "ζ = 1/4*": [39, 39, 65, 186, 188, 188, 216, 216, 241], "ζ = 1/2": [75, 75, 118, 173, 181, 181, 226, 226, 245], "ζ = 3/4*": [102, 102, 150, 157, 169, 169, 236, 236, 249], "ζ = 1": [113, 113, 145, 162, 162, 166, 240, 240, 250]}, "(ζ, ζ, 0)": {"ζ = 0": [0, 0, 0, 189, 189, 189, 213, 213, 240], "ζ = 1/4*": [42, 55, 95, 182, 189, 192, 213, 219, 243], "ζ = 1/2": [81, 103, 141, 164, 182, 195, 220, 229, 248], "ζ = 3/4*": [106, 126, 140, 148, 168, 185, 233, 236, 252], "ζ = 1": [113, 113, 145, 162, 162, 166, 240, 240, 250]}, "(ζ, ζ, ζ)": {"ζ = 0": [0, 0, 0, 189, 189, 189, 213, 213, 240], "ζ = 1/8*": [29, 29, 62, 189, 189, 189, 213, 213, 241], "ζ = 1/4": [58, 58, 114, 188, 188, 188, 216, 216, 244], "ζ = 3/8*": [80, 80, 146, 185, 185, 187, 219, 219, 245], "ζ = 1/2": [90, 90, 155, 183, 183, 189, 220, 220, 243]}}, "density_of_states": {"bin_width_cm-1": 20, "percent_of_modes": [0, 1, 1, 3, 8, 8, 4, 12, 13, 15, 5, 17, 12]}, "mean_frequency_cm-1": 173, "mean_frequency_by_element_cm-1": {"Nb": 205, "Pt": 136, "Ga": 176}, "debye_temperature_of_the_mean_frequency_K": 331, "widest_gap_cm-1": 13, "branch_groups": [{"branches": 6, "range_cm-1": [0, 200], "kinetic_energy_percent": {"Pt": 43, "Ga": 41, "Nb": 16}}, {"branches": 3, "range_cm-1": [213, 254], "kinetic_energy_percent": {"Nb": 68, "Ga": 18, "Pt": 15}}], "zero_point_energy_meV_per_atom": 32.1, "vibrational_free_energy_meV_per_atom": {"50 K": 32, "100 K": 29, "200 K": 11, "298 K": -17, "600 K": -146, "1000 K": -376}, "vibrational_entropy_J_per_K_mol_atoms": {"50 K": 2.5, "100 K": 9.7, "200 K": 22.9, "298 K": 31.9, "600 K": 48.8, "1000 K": 61.4}, "isochoric_heat_capacity_J_per_K_mol_atoms": {"50 K": 5.9, "100 K": 15.3, "200 K": 21.8, "298 K": 23.4, "600 K": 24.6, "1000 K": 24.8}, "isochoric_specific_heat_at_298_K_J_per_g_K": 0.196, "mean_on_site_force_constant_N_per_m": {"Nb": 244, "Pt": 244, "Ga": 135}, "rms_displacement_along_one_axis_at_298_K_Å": {"Nb": 0.058, "Pt": 0.059, "Ga": 0.071}, "rms_displacement_along_one_axis_at_0_K_Å": {"Nb": 0.032, "Pt": 0.027, "Ga": 0.039}}, "ground_state": {"method": "r²SCAN", "program": "dft", "energy_above_hull_meV_per_atom": 0, "magnetic_order": "none"}, "notes_on_the_results": {"notes": ["The zone's boundary is listed only where a wave doubles the cell. The softest mode there has 72% of its kinetic energy on Pt, 15% on Nb and 13% on Ga, and moves the atoms mostly across the wavevector. Pt moves furthest."]}, "run_times": {"this_property": ["r²SCAN single point, 3 runs (3 atoms, 1,024 k-points): 6 to 23 s each on 4 vCPUs (AMD EPYC), summing to 48 s.", "r²SCAN single point, 21 runs: from 13 s (6 atoms, 512 k-points) to 30 s (12 atoms, 256 k-points) on 16 vCPUs (AMD EPYC), summing to 7.3 min.", "r²SCAN DFPT permittivity and Born charges with their ground state (3 atoms, 9×9×9 k-mesh, 11×11×11 k-mesh for the density and further k-points of its own for the field's response): 25 s on 4 vCPUs (AMD EPYC).", "phonopy, phonon spectrum and thermal properties from given force constants (3 atoms): 2 s on 4 vCPUs (Intel Xeon).", "phonopy, phonon density of states from given force constants (3 atoms): 2 s on 4 vCPUs (Intel Xeon).", "phonopy, phonon dispersion from given force constants (3 atoms): 1 s on 4 vCPUs (Intel Xeon).", "Together these used 2.0 vCPU-hours."]}}